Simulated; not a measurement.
{"formula": "NaLi4Pa3Se8", "space_group": "R-3m", "property": "band gap", "method": {"name": "HSE06, without phonons or spin–orbit coupling", "program": "dft", "known_error": "In our tests HSE06 and r²SCAN disagreed on which magnets are half-metals, as on Co₂MnSi and Co₂FeSi, and we have no test of one spin's gap against measurement."}, "notes": ["HSE06 exaggerates a metal's splitting of the spins, and can make a half-metal of one that really has no such gap, or no moments.", "The calculation keeps the crystal's symmetry, so it could miss a gap that needs orbitals or charges to order, or atoms to pair.", "The remaining notes are on the crystal's structure and ground state.", "Few compounds of Pa have been made, so a missing competing phase is likelier than usual.", "A partly filled 5f shell has several states in r²SCAN, and a calculation can end in one that is up to 0.1 eV per atom above the lowest, with another gap and another ranking of the magnetic orders.", "r²SCAN puts the filled 5f levels of protactinium too high and the empty ones too low, which can close a gap, and then makes its magnetic order unreliable.", "r²SCAN can give a metal moments that are too large, or that the real one lacks, and can choose the wrong order."], "caution": "Some of these results are doubtful; see the notes after them.", "values": {"band_gap_eV": 0.0, "gap_of_one_spin_eV": 2.65}, "structure": {"cell": {"a": 8.211, "c": 19.577}, "sites": [["Na", "3a", 0, 0, 0], ["Li", "3b", 0, 0, 0.5], ["Li", "9d", 0.5, 0, 0.5], ["Pa", "9e", 0.5, 0, 0], ["Se", "6c", 0, 0, 0.2469], ["Se", "18h", 0.1624, 0.8376, 0.5819]], "relaxed_in": "r²SCAN", "starting_structure": "a calculated one from the Alexandria database"}, "ground_state": {"method": "r²SCAN", "program": "dft", "energy_above_hull_meV_per_atom": 31, "band_gap_eV": 0.0, "band_gap_with_spin_orbit_eV": 0.0, "magnetic_order": "ferromagnetic"}, "notes_on_the_results": {"notes": ["It is a half-metal in HSE06: the minority spin has a gap of 2.65 eV, with the Fermi level about 2.5 eV above the gap's lower edge.", "HSE06's state is the lower of two that were found with the d or f orbitals filled differently, by 9 meV per atom.", "In r²SCAN it is a half-metal too.", "The remaining notes are on the crystal's structure and ground state.", "The ground state's moments on protactinium are the spins alone, without the orbital moments that spin–orbit coupling brings. The real moments on protactinium, and their order, may be quite different, or they may vanish.", "Spin–orbit coupling takes the ground state's density of states at the Fermi level from 0.41 to 0.50 per eV per atom."]}, "run_times": {"this_property": ["HSE06 single point with band energies (16 atoms, 50 k-points, bands at 4 k-points, spin-polarised): 16 min on 16 vCPUs (Intel Xeon).", "HSE06 single point with band energies (16 atoms, 50 k-points, bands at 4 k-points, spin-polarised): 5.8 min on 32 vCPUs (Intel Xeon).", "PBEsol+U single point, 3 runs (16 atoms, 9 k-points, spin-polarised): 26 to 77 s each on 4 vCPUs (Intel Xeon), summing to 2.3 min.", "PBEsol+U search for the lowest filling of the orbitals (16 atoms, 9 k-points, spin-polarised, light settings): 3.4 min on 4 vCPUs (Intel Xeon).", "Together these used 7.7 vCPU-hours."]}}